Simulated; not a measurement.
{"series": "CH2C* → CHC* + H* on Al₃Ti(110)", "what_changes": "the layer that covers the face", "about": "These values are gathered from the members' own records, and the series may have further members that aren't given here. A pair of members is compared in the methods that have both. The methods disagree on it if two put it in opposite orders, each by more than any stated margin, and it's otherwise too close to tell if one is within that margin. Signs are counted likewise. A percentage is null where the mean size is within the margin. Agreement between methods doesn't show that they're right.", "quantities": [{"quantity": "the top above the reactants, in eV", "methods_and_checks": ["Plane-wave PAW DFT. rev-vdW-DF2 made the structures and vibrations, from starts that learned potentials proposed, and r²SCAN+rVV10, optB88-vdW and RPBE are single points on those structures. optB88-vdW is close kin to rev-vdW-DF2, so their agreement shows little. RPBE has no dispersion, so it binds large fragments too weakly, to the slab and to each other. A star marks what is adsorbed. Energies are electronic, with no zero-point energy unless they say so. PET-MAD ran with D3 dispersion. A covered cell keeps its whole layer, and no barrier to getting through that is counted. Against 15 barriers of small molecules on Ru, Rh, Ir and NiAl, derived from measurements (three are those of functionals that match molecular beams, one of them RPBE), the mean absolute error was 0.41 eV (46% of the mean size) in rev-vdW-DF2, 0.50 (55%) in r²SCAN+rVV10, 0.35 (39%) in optB88-vdW and 0.16 (18%) in RPBE. On average rev-vdW-DF2 put the 7 from the gas 0.56 eV (77%) too low, the 5 splittings on the surface 0.29 eV (31%) too low and the 3 recombinations 0.28 eV (22%) too high. In rev-vdW-DF2, 29 differences between them of over 0.2 eV (0.87 on average) were 58% off, and 86% had the right sign. So rev-vdW-DF2 missed our pass mark (0.2 eV and 25%, with differences under 50% off and 85% right in sign). RPBE met it. Trends between faces are barely tested. No measured case had a halogen, a precursor or a large ligand, or was on Mo or a silicide. That check is of clean faces. Among spectators only two values were checked, water's binding among O on Ru and CO's barrier to burning among O on Rh (with 0.44 of a layer, against the measured 0.5), and the mean absolute error was 0.18 eV (20% of the mean size) in rev-vdW-DF2, 0.33 (37%) in r²SCAN+rVV10, 0.18 (21%) in optB88-vdW and 0.27 (30%) in RPBE. These are too few for a pass."], "members": [{"member": "none", "rev-vdW-DF2": 1.21, "r²SCAN+rVV10": 1.26, "optB88-vdW": 1.23, "RPBE": 1.3}, {"member": "C*, 15 in the cell, or 10.7 a nm²", "note": "Its own record lists doubts. ", "rev-vdW-DF2": 0.62, "r²SCAN+rVV10": 0.68, "optB88-vdW": 0.63, "RPBE": 0.71}], "agreement": {"margin": 0.05, "all methods but RPBE": {"on_each_member's_sign": {"agree": 2, "disagree": 0}, "on_each_pair's_order": {"agree": 1, "disagree": 0}}, "all methods": {"on_each_member's_sign": {"agree": 2, "disagree": 0}, "on_each_pair's_order": {"agree": 1, "disagree": 0}}, "r²SCAN+rVV10 against rev-vdW-DF2": {"on_each_member's_sign": {"agree": 2, "disagree": 0}, "on_each_pair's_order": {"agree": 1, "disagree": 0}, "mean_difference": 0.055, "mean_absolute_difference_as_percent_of_the_mean_size": 6.0, "mean_absolute_difference_in_changes_between_members_as_percent_of_their_mean_size": 1.7}, "optB88-vdW against rev-vdW-DF2": {"on_each_member's_sign": {"agree": 2, "disagree": 0}, "on_each_pair's_order": {"agree": 1, "disagree": 0}, "mean_difference": 0.015, "mean_absolute_difference_as_percent_of_the_mean_size": 1.6, "mean_absolute_difference_in_changes_between_members_as_percent_of_their_mean_size": 1.7}, "RPBE against rev-vdW-DF2": {"on_each_member's_sign": {"agree": 2, "disagree": 0}, "on_each_pair's_order": {"agree": 1, "disagree": 0}, "mean_difference": 0.09, "mean_absolute_difference_as_percent_of_the_mean_size": 9.8, "mean_absolute_difference_in_changes_between_members_as_percent_of_their_mean_size": 0.0}}}]}